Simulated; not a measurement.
{"formula": "Cu2CdSnS4", "space_group": "I-42m", "property": "point defect", "of": {"defect": "N on S's site"}, "method": {"name": "HSE06 supercell at one k-point, with the atoms relaxed from where r²SCAN left them after a search in PBEsol, and corrected for its size, with r²SCAN's changes of energy in a larger supercell of 128 atoms", "program": "VASP 6.6.1, with our DFT code for the band gap and the permittivities, our DFT code for the step to the valence-band top and the gap's change on relaxing, and pydefect 0.10.1 for the correction", "known_error": "Only two deep acceptors' levels were checked, which were 0.06 and 0.13 eV deeper than measured; those tests had no larger supercell and no relaxation in the hybrid. Any check of this hybrid's levels against measurement, here or in the notes, used r²SCAN's step from the supercell's highest filled level to the valence-band top. None was repeated with the hybrid's own step, which is used here. That step is calculated in our DFT code, and is taken to be the same in VASP."}, "notes": ["Charges from +1 to −1 were calculated, in a supercell of 48 atoms whose images lie 10.4 Å apart. There, at one mean-value k-point, away from Γ, VASP relaxed 18 defect structures with PBEsol, and then, with r²SCAN, the best at each charge that the defect held. A relaxation stops, often at its first step in the second functional, once it is predicted to gain under 4 meV more in the first or 8 meV in the second, and that gain is counted. One that runs out of steps may have up to 50 meV left. The size correction (after Kumagai and Oba) uses a static permittivity of 11.6 to 11.7 by axis, from our DFT code's perturbation theory with r²SCAN. That functional gives this crystal a direct gap of only 0.29 eV, so the permittivity is a rough one, from a coarse k-mesh that avoids the points of high symmetry.", "Only the nearest neighbours are listed, so longer bonds may be left out.", "The remaining notes are on the crystal's structure and ground state.", "r²SCAN puts Cu's and Ag's filled d levels too high, so such a compound's gap is typically 0.6 to 1.1 eV too narrow, and can close."], "caution": "Some of these results are doubtful; see the notes after them.", "structure": {"cell": {"a": 5.582, "c": 10.882}, "sites": [["Cu", "4d", 0, 0.5, 0.25], ["Cd", "2a", 0, 0, 0], ["Sn", "2b", 0, 0, 0.5], ["S", "8i", 0.2416, 0.2416, 0.3603]], "relaxed_in": "r²SCAN", "starting_structure": "a calculated one from the Materials Project"}, "values": {"host_band_gap_eV": 1.21, "stable_charges": [0, -1], "transition_levels": [{"charges": "0/-1", "above_valence_band_eV": null, "below_conduction_band_eV": null}]}, "ground_state": {"method": "r²SCAN", "program": "our DFT code", "energy_above_hull_meV_per_atom": 6, "magnetic_order": "none"}, "notes_on_the_results": {"notes": ["VASP then relaxed the perfect cell and three of the defect's structures in HSE06, on the same lattice. The perfect cell's atoms moved by up to 0.04 Å, which gained 0.15 eV, and the defect's structures were given the same moves beforehand. The valence-band top is the perfect cell's highest level, moved by HSE06's own step from its k-point to the true top. The gap of 1.21 eV is HSE06's by our DFT code on r²SCAN's structure, plus the 0.14 eV by which relaxing widened it in the crystal's own cell. These values leave out spin–orbit coupling, which narrows the ground state's gap by 0.03 eV. The step from the perfect cell's highest filled level to the valence-band top is 0.17 eV, by two HSE06 runs in our DFT code: the relaxed perfect supercell at its one k-point, and the crystal's own cell on a k-mesh, with its atoms given that part of the supercell's moves which keeps the crystal's symmetry. Having only one k-point shifts that level, usually downwards through the exact exchange, and counting the step from it cancels that error.", "A carrier that is widely spread in r²SCAN isn't shown to be localised in the hybrid. In so small a cell its exchange with itself and the size correction then make its level too deep, so that isn't settled. In our tests such acceptors came out 0.15 to 0.35 eV deeper than measured.", "With r²SCAN, VASP also relaxed the states that are stable or nearly so in a larger supercell, of 128 atoms whose images lie 15.6 Å apart, and corrected them likewise. That changed their energies by +0.02 eV at 0 and −0.02 eV at −1. HSE06 wasn't run in that cell, and its energies at those charges are given the same changes.", "As the Fermi level rises through the gap, the defect's charge goes from 0 to −1. (0/−1) isn't settled, and came out 0.43 eV above the valence-band top and 0.77 eV below the conduction-band bottom. No positive state was found to be stable in the gap.", "Counting from the valence-band top, the study from r²SCAN's energies, in HSE06's gap of 1.07 eV on r²SCAN's structure, has (0/−1) at 0.09 eV.", "At a charge of −1, it has 2 Cu at 1.99 Å, 1 Sn at 2.00 Å and 1 Cd at 2.18 Å, where S had 2 Cu at 2.33 Å, 1 Sn at 2.41 Å and 1 Cd at 2.53 Å. At a charge of 0, with one unpaired electron and 77% of the atoms' spin on two Cu and one N, it has 2 Cu at 1.93 Å, 1 Sn at 2.04 Å and 1 Cd at 2.23 Å, where S had 2 Cu at 2.33 Å, 1 Sn at 2.41 Å and 1 Cd at 2.53 Å.", "At a charge of +1 it can rearrange, but the best such structure that was found misses being stable by 0.68 eV where it comes nearest: it has 1 S at 1.70 Å, 1 Sn at 2.11 Å and 1 Cd at 2.27 Å, where S had 2 Cu at 2.33 Å, 1 Sn at 2.41 Å and 1 Cd at 2.53 Å (of which 2 Cu are now 2.53 to 4.13 Å away), and lies 1.2 Å off the site, and one S atom has moved 1.3 Å towards the defect's site.", "The defect's own relaxation in HSE06 gained 0.04 eV at +1, 0.09 eV at 0 and 0.02 eV at −1.", "The following capture's numbers are only for information, and aren't settled, since its level isn't. At a charge of 0 the defect can capture an electron from the conduction-band bottom, which frees 0.77 eV. The atoms then move, by 3.8 amu^½ Å in mass-weighted distance, and give 0.22 eV to phonons, so the emission peaks at 0.55 eV. Of that relaxation, 0.07 eV is the correction for the cell's size, mostly for the ions' polarisation beyond it. The motion and its forces are only those within the cell. By the forces that set off that motion, the phonons' mean energy is 30 meV, and so the Huang–Rhys factor is 7.3. That makes the band 0.19 eV wide at half its height in the cold, and 0.26 eV at 300 K. The two states' parabolas cross 0.35 eV up, which is the classical barrier to capture without light. Any error in HSE06's gap passes into these energies."]}, "run_times": {"this_property": ["Our DFT code, HSE06 single point with band energies (8 atoms, 5×5×5 k-mesh, bands at 2 k-points): 56 s on 16 vCPUs (AMD EPYC).", "Our DFT code, r²SCAN single point with band energies (8 atoms, 147 k-points, bands at 4 k-points): 10 s on 4 vCPUs (AMD EPYC).", "Our DFT code, r²SCAN DFPT permittivity and Born charges with their ground state (8 atoms, 75 k-points): 9.0 min on 4 vCPUs (AMD EPYC).", "Our DFT code, r²SCAN DFPT Γ-point phonons with their ground state (8 atoms, 75 k-points): 8.0 min on 16 vCPUs (AMD EPYC).", "pydefect, finite-size charge corrections, 21 runs: 2 to 3 s each on 4 vCPUs, summing to 55 s.", "Our DFT code, HSE06 single point of the perfect supercell for the step to the valence-band top (48 atoms, 1 k-point): 9 s on 16 vCPUs (Intel Xeon).", "Our DFT code, HSE06 single point with band edges, on the relaxed atoms, for the step to the valence-band top (8 atoms, 125 k-points): 11 s on 16 vCPUs (Intel Xeon).", "Our DFT code, HSE06 single point with band edges for the step to the valence-band top (8 atoms, 125 k-points): 28 s on 16 vCPUs (Intel Xeon).", "Its runs, timed or not, include those on the perfect crystal, and the semilocal search for the defect's structures."]}}